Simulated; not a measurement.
{"formula": "Mg3Rh2PtIn3", "space_group": "P-62m", "property": "relaxed structure and formation energy", "method": {"name": "r²SCAN", "program": "dft", "known_error": "On alloys and other crystals with few anions or none in our tests, it missed measured formation enthalpies by 0.05 eV per atom and volumes by 1.5% on average. Its competing phases and elements may have used any of our builds. Put on one zero, their energies agreed within 0.13 meV per atom in nine of ten, but about one magnetic run in fifty ended in another state."}, "notes": ["A learned potential took the relaxation's first steps, and DFT finished it. No distortion of lower symmetry was looked for, except any that an order of spins or orbitals brings, so the crystal may be unstable against one.", "The values with spin–orbit coupling rest on a further run, with no atom moved. All the others leave it out.", "The hull is built from a list of measured and predicted phases of these elements, in the same method. Most of those were relaxed by a learned potential and then loosely by DFT, which in a few left the potential's cell as it was.", "In our tests the cohesive energies of 22 transition metals missed by 0.4 eV per atom on average, and a compound carries its elements' errors in proportion.", "The states at the Fermi level are averaged over about 0.1 eV.", "The formation energy is relative to hcp Mg, fcc Rh, fcc Pt and tetragonal In.", "Our list of phases has no other structure of this formula, so none was compared."], "values": {"formation_energy_eV_per_atom": -0.519, "energy_above_hull_meV_per_atom": 64, "cohesive_energy_eV_per_atom": 3.73, "band_gap_eV": 0.0, "states_at_fermi_level_per_eV_per_atom": 0.4, "unenhanced_sommerfeld_coefficient_mJ_per_K2_per_mol_of_atoms": 0.95, "density_g_per_cm3": 8.54, "volume_Å3_per_atom": 17.68, "magnetic_order": "none", "formation_energy_with_spin_orbit_eV_per_atom": -0.512, "band_gap_with_spin_orbit_eV": 0.0, "states_at_fermi_level_with_spin_orbit_per_eV_per_atom": 0.41, "dimensions_of_bonding": 3, "is_polar": false, "nearest_neighbours_Å": {"Mg–Pt": 2.65, "Mg–Rh": 2.76, "Rh–In": 2.85}, "neighbours": {"Mg": "2 Pt at 2.65 Å, 2 Rh at 2.76 Å, 6 In (2 at 3.01 and 4 at 3.06 Å) and 2 Mg at 3.19 Å", "Rh": "3 Mg at 2.76 Å, 6 In at 2.85 Å and 2 Rh at 3.19 Å", "Pt": "6 Mg at 2.65 Å and 3 In at 2.92 Å", "In": "4 Rh at 2.85 Å, 1 Pt at 2.92 Å, 6 Mg (2 at 3.01 and 4 at 3.06 Å) and 2 In at 3.19 Å"}, "shortest_distances_of_other_pairs_Å": {"Pt–Pt": 3.19}, "lowest_mixture_of_other_formulas": [{"formula": "Mg7Pt4In5", "space_group": "P-6m2", "share_of_atoms": 0.444, "formation_energy_eV_per_atom": -0.631, "structure_is_from": "our own calculations"}, {"formula": "MgRhIn", "space_group": "P4_2/mmc", "share_of_atoms": 0.3, "formation_energy_eV_per_atom": -0.513, "structure_is_from": "Alexandria"}, {"formula": "MgRh3In2", "space_group": "P-3m1", "share_of_atoms": 0.233, "formation_energy_eV_per_atom": -0.603, "structure_is_by_analogy": true}, {"formula": "RhIn3", "space_group": "P4_2/mnm", "share_of_atoms": 0.022, "formation_energy_eV_per_atom": -0.392, "structure_is_from": "the Materials Project"}], "energy_above_that_mixture_meV_per_atom": 64}, "structure": {"cell": {"a": 7.589, "c": 3.19}, "sites": [["Mg", "3f", 0.2786, 0, 0], ["Rh", "2c", "1/3", "2/3", 0], ["Pt", "1b", 0, 0, 0.5], ["In", "3g", 0.6152, 0, 0.5]], "relaxed_in": "r²SCAN", "before_relaxation": {"source": "a calculated one from the Alexandria database", "space_group": "P-62m", "cell": {"a": 7.651, "c": 3.22}, "sites": [["Mg", "3f", 0.2791, 0, 0], ["Rh", "2c", "1/3", "2/3", 0], ["Pt", "1b", 0, 0, 0.5], ["In", "3g", 0.6153, 0, 0.5]]}}, "notes_on_the_results": {"notes": ["No lower state came from starting with parallel or opposed spins."]}, "run_times": {"relaxation_and_ground_state": ["The learned potential PET-MAD, first guess at the structure, which DFT may not use (9 atoms): 12 s on 4 vCPUs (Intel Xeon).", "r²SCAN single point, 11 runs: from 10 s (9 atoms, 275 k-points, light settings) to 44 s (18 atoms, 150 k-points, spin-polarised, light settings) on 4 vCPUs (AMD EPYC), summing to 3.9 min.", "r²SCAN single point (18 atoms, 198 k-points, spin-polarised, light settings): 27 s on 16 vCPUs (AMD EPYC).", "r²SCAN relaxation (9 atoms, 300 k-points, 4 steps): 16 s on 4 vCPUs (AMD EPYC).", "r²SCAN single point with band energies (9 atoms, 324 k-points, bands at 152 k-points): 11 s on 16 vCPUs (AMD EPYC).", "r²SCAN single point with density of states (9 atoms, 144 k-points, 1,152-point k-mesh for the density of states): 20 s on 4 vCPUs (AMD EPYC).", "r²SCAN+SOC single point with density of states (9 atoms, 144 k-points, 1,152-point k-mesh for the density of states): 20 s on 16 vCPUs (AMD EPYC).", "Together these used 34 vCPU-minutes."]}}